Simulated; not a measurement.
{"formula": "Sc2Se3", "space_group": "C2/m", "property": "point defect", "of": {"defect": "Hf on Sc's site", "site": ["Sc", "4g", 0, 0.3339, 0]}, "method": {"name": "HSE06 supercell at one k-point, with the atoms held where r²SCAN left them after a search in PBEsol, and corrected for its size", "program": "VASP 6.6.1, with our DFT code for the band gap and the permittivities, and pydefect 0.10.1 for the correction"}, "notes": ["Charges from +1 to −1 were calculated, in a supercell of 50 atoms whose images lie 10.9 Å apart. There, at one mean-value k-point, away from Γ, VASP relaxed twelve defect structures with PBEsol, and then, with r²SCAN, the best at each charge that the defect held. A relaxation stops, often at its first step in the second functional, once it is predicted to gain under 4 meV more in the first or 8 meV in the second, and that gain is counted. One that runs out of steps may have up to 50 meV left. The size correction (after Kumagai and Oba) uses a static permittivity of 22 to 24 by axis. Of three sites it is on the one that is lowest at a charge of +1, by 0.04 and 0.14 eV in PBEsol. Its other charges were started only there, and on another site its levels may differ.", "Only the nearest neighbours are listed, so longer bonds may be left out.", "A shallow level's depth isn't the hybrid's own, since the model takes its mass and permittivity from the study in r²SCAN."], "caution": "Some of these results are doubtful; see the notes after them.", "structure": {"cell": {"a": 6.67, "b": 11.542, "c": 6.666, "beta": 109.55}, "sites": [["Sc", "2a", 0, 0, 0], ["Sc", "2d", 0, 0.5, 0.5], ["Sc", "4g", 0, 0.3339, 0], ["Se", "4i", 0.2565, 0, 0.7514], ["Se", "8j", 0.2487, 0.3362, 0.7553]], "relaxed_in": "r²SCAN", "starting_structure": "a calculated one from the Alexandria database"}, "values": {"host_band_gap_eV": 1.4, "stable_charges": [1, 0], "transition_levels": [{"charges": "+1/0", "above_valence_band_eV": 1.39, "below_conduction_band_eV": 0.01, "kind": "shallow donor"}]}, "ground_state": {"method": "r²SCAN", "program": "our DFT code", "energy_above_hull_meV_per_atom": 0, "magnetic_order": "none"}, "notes_on_the_results": {"notes": ["VASP then ran HSE06 on two of the defect's structures and on the perfect cell, with the atoms held. Those are the states that were stable in r²SCAN or might become so, with any other spin that lay lowest in PBEsol but that neither of the two could hold, and the hybrid hasn't tested any other charge. The valence-band top is the perfect cell's highest level, moved by r²SCAN's step from its k-point to the true top, and the gap of 1.4 eV is HSE06's by our DFT code.", "As the Fermi level rises through the gap, the defect's charge goes from +1 to 0. (+1/0) is shallow: no deeper state of its electron was found, and a hydrogen-like model with a calculated band mass of 0.44 free-electron masses binds it by roughly 0.012 eV. No negative state was found to be stable in the gap.", "Counting from the valence-band top, the study from r²SCAN's energies, in the same gap, has (+1/0) shallow, about 0.012 eV from the conduction-band bottom by a hydrogen-like model.", "At a charge of +1, it has 6 Se at 2.65 to 2.68 Å, where Sc had 6 Se at 2.69 to 2.74 Å.", "Where Hf has a partly filled d or f shell, its levels are less sure, since its structures and spins come from semilocal functionals, and a hybrid too can misplace such a shell. At a charge of −1 the extra electrons spread widely from each of the search's usual starting structures that settled in PBEsol, whose conduction band lies too low. So four distorted starting structures were relaxed again at a k-point where that band lies 0.36 eV higher. None gave a settled structure with those electrons localised in the gap. A DX centre isn't ruled out.", "Another form of this crystal is 2 meV per atom lower, so this one may be unstable to a distortion that this supercell can't hold.", "The remaining notes are on the crystal's structure and ground state.", "At its size, the gap in r²SCAN is typically 20 to 40% too narrow, by our tests, and can be under half the real one."], "on_the_method": {"known_error": "Twenty donors' levels were 0.13 eV from measured ones on average, but the eight deeper than 0.1 eV were 0.3 off and the worst 1.2."}}, "run_times": {"this_property": ["Our DFT code, r²SCAN single point (10 atoms, 36 k-points): 6 s on 4 vCPUs (AMD EPYC).", "Our DFT code, HSE06 single point (10 atoms, 4×4×4 k-mesh): 45 s on 16 vCPUs (AMD EPYC).", "Our DFT code, r²SCAN single point with band energies (10 atoms, 84 k-points, bands at 4 k-points): 13 s on 4 vCPUs (AMD EPYC).", "Our DFT code, r²SCAN DFPT Γ-point phonons, permittivity and Born charges with their ground state (10 atoms, 4×4×4 k-mesh, 6×6×6 k-mesh for the density and further k-points of its own for the field's response): 92 s on 16 vCPUs (AMD EPYC).", "pydefect, finite-size charge corrections, 12 runs: 2 to 3 s each on 4 vCPUs (AMD EPYC), summing to 30 s.", "Its runs, timed or not, include those on the perfect crystal, and the semilocal search for the defect's structures."]}}